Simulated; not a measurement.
{"material": "amorphous Ge₁₄Sb₁₄As₈Te₆₄", "family": "selector and phase-change alloys", "design": {"base": "Te", "second": "Ge", "second_percent": 14, "third": "Sb", "third_percent": 14, "fourth": "As", "fourth_percent": 8}, "nominal_atomic_percent": {"As": 8.0, "Ge": 14.0, "Sb": 14.0, "Te": 64.0}, "method": "One cell of this glass, which learned potentials quenched from the melt and DFT then relaxed. One cell's values scatter about the glass's. The melts were cooled under a load, which was chosen to bring six trial glasses near their measured densities. So fast a quench leaves more disorder than a real glass has, and the composition may really crystallise or unmix. The cells were relaxed in r²SCAN+rVV10 at one k-point, without spin, first by VASP and then more tightly by our DFT code, which moved this cell's atoms by up to 0.11 Å. The density, the neighbours, the spectrum and HSE06's levels are our DFT code's, of the cells as it left them. The moduli, the formation energy and any dielectric constant are VASP's, of the cells as VASP had left them. A cell counts as relaxed if no force is over 0.15 eV/Å. A learned potential proposes how the ions follow a strain or a field, and directions in which it slides are pinned. That can leave one cell's modulus a fifth too high. The moduli are Voigt's averages, an upper bound. Neighbours are counted within 0.4 Å of the sum of their covalent radii but not across four-membered rings, and their means are over the atoms. The mean bond length averages each kind of bond's median. The formation energy is from the elements' crystals and molecules, whose runs had their own cutoff and k-meshes, with no correction. The electrons' responses are plain r²SCAN's. The spectrum is our DFT code's, of independent electrons on a 2×2×2 mesh, with the empty bands raised by HSE06's shift. Tauc's line is fitted where α is 100,000 to 400,000 per cm. The index is at 1550 nm, from that spectrum alone. The index leaves out the defects' absorption, below the Tauc gap or under 0.25 eV in r²SCAN. From that cut up to the foot of the range of Tauc's fit, or to 0.2 eV above the cut if that is higher, ε₂ is capped by a curve of Tauc's form, (1 − cut/E)², which is scaled to meet the spectrum there, so that ε₂ falls to zero with no step. That shape is a choice. The cut, and the share of ε₂ that the cap keeps, are the whole glass's. A nearly gapless cell's index can be a fifth from the others'. In plain r²SCAN this cell's gap is 0.29 eV at Γ, but 0.06 eV on the spectrum's mesh, so a gap at Γ overstates its band gap.", "check_against_measurements": {"summary": "Against measurements on chalcogenide films and glasses, this method's mean error, and its root-mean-square error in a change, were: density 3% low and 4% (32 cases, and 1 with no value); Young's modulus 14% low and 20% (32 cases); index 7% high and 11% (18 cases); dielectric constant κ 4% high and 24% (8 cases, and 2 with no value); Tauc gap 22% low and 29% (27 cases). Over amorphous materials of all sorts, they were 1% high and 2% for 50 bond lengths, and 1% high and 13% for 53 coordination numbers. Between like materials the Tauc gap did no better than predicting no change. There were too few cases to judge dielectric constant κ. No formation energy or thermal conductivity was compared. The check didn't have the cap on the spectrum, or our DFT code's relaxation, spectra and levels, so the errors with those are untested.", "properties": {"density": {"bar": "met", "least_change_taken_as_resolved": "10%"}, "Young's modulus": {"bar": "missed, with an error in a change of 20%, against a bar of 13% and 44% for predicting no change", "least_change_taken_as_resolved": "22%"}, "refractive index": {"bar": "missed, with an error in a change of 11%, against a bar of 3.5% and 22% for predicting no change", "least_change_taken_as_resolved": "13%"}, "mean bond length": {"bar": "missed, with an error in a change of 2.7% among films, against a bar of 2% and 22% for predicting no change", "least_change_taken_as_resolved": "4%"}, "mean coordination number": {"bar": "missed, with an error in a change of 13% (15% among films), against a bar of 10% and 69% for predicting no change", "least_change_taken_as_resolved": "17%"}}, "failed": {"Tauc gap, between like materials": "an error in a change of 29%, against a bar of 9% and 24% for predicting no change"}}, "atoms_in_the_cell": {"As": 8, "Ge": 14, "Sb": 14, "Te": 64}, "density_g_per_cm3": 5.569, "youngs_modulus_gpa": null, "mean_coordination": 2.58, "mean_bond_length_angstrom": 2.744, "formation_energy_ev_per_atom": 0.046, "refractive_index": 4.492, "tauc_gap_ev": 0.704, "bulk_modulus_gpa": null, "shear_modulus_gpa": null, "hse06_gap_between_levels_at_gamma_ev": 0.408, "failures": ["It gave no response to a field. As VASP had left it, its gap in r²SCAN is under 0.25 eV, which is too narrow for a finite field."], "structure_from_the_learned_potential": {"cubic_cell_side_angstrom": 14.928, "positions_angstrom": {"As": [[6.924, 2.002, 5.967], [5.921, 14.918, 7.013], [6.092, 0.433, 9.437], [12.276, 6.876, 3.723], [4.375, 0.983, 12.392], [11.158, 4.709, 4.169], [9.56, 6.022, 5.597], [2.309, 2.432, 2.97]], "Ge": [[11.816, 12.7, 8.942], [0.458, 3.829, 3.796], [9.402, 3.448, 0.736], [12.658, 11.392, 2.16], [7.059, 3.88, 10.768], [5.084, 6.968, 9.614], [5.166, 8.739, 7.626], [8.008, 6.66, 2.227], [12.567, 4.477, 6.157], [9.041, 11.124, 0.955], [5.68, 3.696, 7.257], [5.962, 0.513, 0.36], [4.451, 13.447, 12.76], [5.529, 10.422, 11.03]], "Sb": [[14.326, 5.888, 1.046], [0.1, 0.123, 9.871], [11.124, 14.919, 1.011], [13.673, 7.665, 12.105], [0.915, 4.226, 12.217], [13.147, 12.35, 5.649], [3.359, 6.376, 1.729], [9.462, 1.497, 6.974], [3.932, 14.366, 3.068], [1.561, 11.102, 4.36], [8.011, 11.149, 8.274], [5.811, 10.242, 2.142], [10.299, 7.197, 9.943], [8.815, 6.656, 13.668]], "Te": [[7.001, 1.195, 12.919], [4.51, 2.6, 9.304], [9.144, 13.413, 14.621], [1.615, 8.214, 8.025], [10.299, 13.289, 10.954], [6.537, 0.679, 2.879], [4.724, 11.147, 8.629], [4.471, 12.024, 4.511], [12.446, 12.713, 12.642], [10.294, 1.959, 13.72], [2.532, 10.441, 1.719], [7.37, 9.287, 6.277], [5.69, 7.752, 3.463], [0.383, 11.418, 7.491], [1.244, 8.616, 0.132], [4.454, 3.954, 2.862], [14.74, 3.181, 9.619], [3.791, 4.976, 5.991], [8.073, 13.502, 6.532], [2.743, 14.21, 9.322], [10.742, 8.676, 12.304], [12.466, 14.68, 7.401], [7.425, 9.485, 14.711], [4.732, 5.004, 12.005], [10.935, 3.799, 8.088], [2.302, 12.031, 12.357], [2.541, 5.52, 8.487], [7.084, 4.585, 0.246], [13.395, 3.408, 2.154], [3.684, 1.711, 14.792], [3.232, 1.313, 5.265], [3.21, 8.573, 5.809], [1.73, 14.012, 6.704], [8.566, 1.37, 9.659], [9.658, 4.858, 11.557], [14.489, 12.493, 0.636], [9.994, 8.167, 4.071], [10.705, 5.765, 0.747], [13.048, 6.709, 9.55], [11.211, 9.72, 0.815], [12.516, 2.012, 10.836], [9.786, 1.802, 2.76], [1.004, 0.353, 12.533], [1.708, 4.481, 0.274], [13.269, 5.052, 13.209], [6.708, 12.618, 11.724], [7.738, 4.77, 4.169], [1.002, 6.382, 3.715], [7.117, 5.531, 8.484], [8.087, 11.423, 3.322], [5.089, 6.844, 14.02], [13.53, 1.568, 13.429], [14.05, 11.998, 10.207], [11.133, 13.089, 3.419], [14.222, 10.382, 13.732], [3.728, 9.665, 12.762], [0.234, 13.664, 3.913], [13.094, 7.054, 6.259], [13.753, 9.826, 3.92], [7.191, 8.481, 10.733], [5.112, 12.982, 0.316], [10.911, 10.692, 7.557], [1.556, 6.843, 11.511], [14.64, 2.904, 6.086]]}}, "structure_relaxed_by_dft": {"cubic_cell_side_angstrom": 15.074, "positions_angstrom": {"As": [[6.888, 2.053, 6.088], [5.959, 0.033, 7.212], [6.282, 0.52, 9.623], [12.383, 6.917, 3.666], [4.408, 0.901, 12.514], [11.246, 4.744, 4.097], [9.616, 5.987, 5.559], [2.453, 2.44, 2.932]], "Ge": [[11.865, 12.897, 9.139], [0.5, 3.754, 3.747], [9.465, 3.641, 0.622], [12.756, 11.613, 2.265], [7.325, 4.023, 10.922], [5.291, 7.014, 9.729], [5.341, 8.751, 7.676], [8.047, 6.697, 2.243], [12.663, 4.467, 6.066], [9.146, 11.312, 1.021], [5.708, 3.714, 7.451], [5.665, 0.251, 0.426], [4.597, 13.478, 12.7], [5.648, 10.406, 11.176]], "Sb": [[14.557, 5.896, 0.97], [0.123, 0.184, 9.934], [11.099, 0.147, 0.808], [14.056, 7.819, 12.272], [0.913, 4.178, 12.283], [13.021, 12.499, 5.772], [3.361, 6.441, 1.8], [9.465, 1.591, 7.006], [3.793, 14.302, 3.173], [1.435, 11.063, 4.56], [8.025, 11.307, 8.417], [5.927, 10.337, 2.271], [10.625, 7.557, 9.969], [9.059, 6.892, 13.628]], "Te": [[6.895, 1.176, 13.369], [4.708, 2.66, 9.623], [9.094, 13.566, 14.768], [1.842, 8.145, 8.257], [10.441, 13.366, 11.274], [6.366, 0.468, 2.882], [4.847, 11.139, 8.749], [4.42, 12.044, 4.697], [12.701, 12.97, 12.833], [10.343, 2.131, 13.772], [2.57, 10.414, 2.017], [7.553, 9.417, 6.394], [5.86, 7.794, 3.527], [0.227, 11.528, 7.618], [1.262, 8.754, 0.291], [4.486, 4.091, 3.007], [14.793, 3.361, 9.674], [3.695, 4.809, 6.183], [8.152, 13.721, 6.739], [2.772, 14.463, 9.391], [10.986, 8.857, 12.44], [12.399, 14.833, 7.484], [7.585, 9.53, 14.985], [4.877, 5.187, 12.26], [11.034, 3.906, 8.04], [2.616, 12.089, 11.725], [2.463, 5.38, 8.657], [7.147, 4.776, 0.019], [13.616, 3.411, 2.067], [3.374, 1.38, 14.863], [3.168, 1.191, 5.204], [3.284, 8.558, 5.969], [1.567, 14.038, 6.833], [8.714, 1.552, 9.756], [9.92, 5.125, 11.477], [14.675, 12.697, 0.827], [10.055, 8.132, 3.978], [10.849, 5.908, 0.615], [13.409, 7.228, 9.634], [11.345, 9.918, 0.903], [12.592, 2.087, 10.861], [9.675, 1.886, 2.561], [0.778, 0.061, 12.657], [1.847, 4.58, 0.181], [13.489, 5.164, 13.28], [6.894, 12.612, 11.762], [7.788, 4.724, 4.13], [0.996, 6.325, 3.706], [7.3, 5.505, 8.586], [8.209, 11.591, 3.409], [5.12, 7.096, 14.197], [13.663, 1.648, 13.397], [14.171, 12.187, 10.236], [11.262, 13.399, 3.44], [14.425, 10.695, 14.035], [3.775, 9.774, 12.898], [0.212, 13.654, 4.088], [13.212, 7.051, 6.207], [13.762, 9.964, 4.047], [7.352, 8.511, 10.814], [4.973, 12.822, 0.126], [11.004, 10.865, 7.76], [1.681, 6.809, 11.648], [14.674, 2.781, 5.97]]}}, "structure_as_vasp_had_left_it": {"cubic_cell_side_angstrom": 15.077, "positions_angstrom": {"As": [[6.886, 2.048, 6.072], [5.954, 0.027, 7.201], [6.274, 0.513, 9.617], [12.425, 6.938, 3.699], [4.397, 0.914, 12.499], [11.263, 4.765, 4.092], [9.646, 6.01, 5.571], [2.471, 2.444, 2.92]], "Ge": [[11.868, 12.885, 9.148], [0.503, 3.732, 3.744], [9.471, 3.661, 0.641], [12.782, 11.63, 2.265], [7.322, 4.016, 10.919], [5.286, 6.994, 9.729], [5.337, 8.737, 7.661], [8.052, 6.721, 2.248], [12.674, 4.451, 6.066], [9.161, 11.309, 1.024], [5.708, 3.713, 7.439], [5.647, 0.232, 0.408], [4.591, 13.491, 12.664], [5.65, 10.396, 11.177]], "Sb": [[14.559, 5.874, 0.976], [0.094, 0.209, 9.921], [11.086, 0.151, 0.821], [14.031, 7.819, 12.323], [0.921, 4.174, 12.291], [13.015, 12.485, 5.786], [3.364, 6.449, 1.796], [9.465, 1.581, 6.999], [3.787, 14.298, 3.172], [1.441, 11.066, 4.577], [8.012, 11.295, 8.416], [5.925, 10.363, 2.266], [10.632, 7.559, 9.962], [9.048, 6.899, 13.63]], "Te": [[6.885, 1.18, 13.363], [4.706, 2.667, 9.618], [9.079, 13.567, 14.775], [1.852, 8.164, 8.294], [10.446, 13.335, 11.296], [6.366, 0.454, 2.863], [4.873, 11.142, 8.738], [4.433, 12.04, 4.707], [12.725, 12.985, 12.844], [10.331, 2.139, 13.786], [2.577, 10.388, 2.036], [7.554, 9.405, 6.375], [5.838, 7.808, 3.519], [0.234, 11.522, 7.622], [1.25, 8.737, 0.309], [4.502, 4.101, 3.022], [14.786, 3.372, 9.674], [3.686, 4.818, 6.183], [8.154, 13.716, 6.743], [2.77, 14.498, 9.389], [10.982, 8.872, 12.435], [12.392, 14.831, 7.495], [7.589, 9.534, 14.985], [4.858, 5.198, 12.249], [11.031, 3.9, 8.037], [2.631, 12.108, 11.615], [2.455, 5.381, 8.67], [7.15, 4.821, 0.063], [13.621, 3.378, 2.063], [3.356, 1.373, 14.856], [3.175, 1.187, 5.205], [3.256, 8.559, 5.97], [1.567, 14.041, 6.827], [8.71, 1.544, 9.757], [9.923, 5.123, 11.478], [14.71, 12.723, 0.837], [10.1, 8.165, 4.003], [10.854, 5.936, 0.623], [13.426, 7.25, 9.663], [11.378, 9.931, 0.89], [12.576, 2.072, 10.843], [9.671, 1.899, 2.583], [0.765, 0.073, 12.648], [1.855, 4.554, 0.187], [13.483, 5.134, 13.298], [6.902, 12.608, 11.757], [7.803, 4.752, 4.15], [0.992, 6.31, 3.711], [7.312, 5.498, 8.575], [8.225, 11.593, 3.418], [5.106, 7.103, 14.199], [13.627, 1.64, 13.398], [14.184, 12.189, 10.239], [11.269, 13.4, 3.451], [14.451, 10.713, 14.035], [3.734, 9.782, 12.86], [0.223, 13.657, 4.082], [13.252, 7.032, 6.25], [13.774, 9.971, 4.057], [7.353, 8.494, 10.823], [4.908, 12.81, 0.094], [11.027, 10.859, 7.747], [1.67, 6.821, 11.676], [14.68, 2.75, 5.967]]}}, "notes_on_the_results": {"why_null": "Values of youngs_modulus_gpa, bulk_modulus_gpa and shear_modulus_gpa that aren't known to be sound are left out."}, "run_times": ["melt and quench on a learned NEP in LAMMPS, and an anneal on PET-MAD-S 1.6, 6 runs (100 atoms): 1,112 to 1,157 s each on 4 vCPUs (AMD EPYC).", "r²SCAN+rVV10 relaxation in our DFT code, 6 runs (100 atoms): 96 to 153 s each on 8 vCPUs (AMD EPYC).", "r²SCAN optical spectrum and HSE06 levels in our DFT code, 6 runs (100 atoms): 135 to 497 s each on 16 vCPUs (AMD EPYC, Intel Xeon)."]}